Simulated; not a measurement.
{"formula": "Ag2PtF6", "space_group": "R-3", "property": "phonon spectrum", "method": {"name": "harmonic phonons by finite displacements in r²SCAN+rVV10", "program": "The DFT code for the forces and phonopy 4.13 for the interpolation, with our own scripts for the force constants and sums", "known_error": "In our tests of r²SCAN on insulators without moments, the highest optical frequency at Γ, without any longitudinal shift, was typically 1.3% from the measured one (91 crystals) and the entropy at 298 K 1.2% (62), with nine in ten within about 6 and 4%, but one soft polar mode was 30% too low."}, "notes": ["The force constants are from frozen waves at 4 distinct wavevectors, on a superlattice that is at least 10 Å across.", "The LO–TO splitting is from Born charges and ε∞ found by perturbation theory with r²SCAN.", "The optical frequencies at Γ are without the shift of the longitudinal modes.", "The sums over the modes are given whether or not the crystal survives to each temperature, and leave out anharmonicity and thermal expansion.", "An instability between the calculated wavevectors could be missed, as could a weak one to a uniform strain.", "The Debye temperature is that of a Debye spectrum with the same mean frequency, and can lie far from the usual one, which rests on the sound waves.", "Wavevectors q are in the reciprocal axes of the conventional cell.", "The values leave out spin–orbit coupling.", "The remaining notes are on the crystal's structure and ground state.", "r²SCAN+rVV10 puts Cu's and Ag's filled d levels too high, so such a compound's gap is typically 1 to 2 eV too narrow, and can close."], "caution": "Some of these results are doubtful; see the notes after them.", "structure": {"cell": {"a": 6.052, "c": 11.534}, "sites": [["Ag", "6c", 0, 0, 0.2899], ["Pt", "3a", 0, 0, 0], ["F", "18f", 0.0412, 0.2926, 0.0879]], "relaxed_in": "r²SCAN+rVV10", "starting_structure": "a calculated one, made by putting other elements into a structure from the Materials Project or the Crystallography Open Database and relaxing it with the learned potential PET-OMat"}, "values": {"has_imaginary_modes": false, "highest_frequency_cm-1": 604, "optical_frequencies_at_gamma_cm-1": [53, 73, 78, 78, 117, 117, 126, 126, 158, 218, 220, 220, 241, 250, 250, 301, 301, 302, 547, 564, 564, 567, 567, 576], "highest_longitudinal_frequency_at_gamma_cm-1": 604, "frequencies_at_zone_boundary_cm-1": {"q = (1/2, 0, 1/2)": [20, 43, 49, 71, 75, 80, 84, 104, 109, 120, 134, 152, 206, 226, 234, 242, 247, 262, 292, 300, 307, 551, 561, 563, 568, 574, 599], "q = (0, 0, 3/2)": [43, 43, 61, 68, 68, 68, 85, 110, 110, 123, 123, 138, 231, 231, 237, 243, 243, 245, 295, 295, 306, 562, 562, 568, 568, 571, 583], "q = (0, 1/2, 1)": [44, 46, 49, 66, 76, 84, 87, 103, 110, 121, 126, 144, 203, 231, 232, 246, 250, 259, 290, 295, 307, 556, 564, 569, 573, 574, 583]}, "dispersion_cm-1": {"(ζ, 0, 0)": {"ζ = 0": [0, 0, 0, 53, 73, 78, 78, 117, 126, 126, 140, 158, 218, 220, 220, 241, 250, 250, 301, 302, 314, 547, 564, 564, 567, 576, 604], "ζ = 3/4*": [33, 39, 55, 63, 76, 84, 85, 99, 111, 122, 132, 146, 216, 220, 232, 244, 249, 258, 297, 300, 302, 556, 561, 564, 572, 575, 587], "ζ = 3/2": [44, 46, 49, 66, 76, 84, 87, 103, 110, 121, 126, 144, 203, 231, 232, 246, 250, 259, 290, 295, 307, 556, 564, 569, 573, 574, 583]}, "(ζ, ζ, 0)": {"ζ = 0": [0, 0, 0, 53, 73, 78, 78, 117, 126, 126, 140, 158, 218, 220, 220, 241, 250, 250, 301, 302, 314, 547, 564, 564, 567, 576, 604], "ζ = 1/3*": [38, 46, 56, 60, 70, 80, 91, 103, 110, 123, 133, 144, 201, 229, 232, 246, 252, 257, 292, 300, 304, 554, 560, 565, 571, 579, 589], "ζ = 1/2": [44, 46, 49, 66, 76, 84, 87, 103, 110, 121, 126, 144, 203, 231, 232, 246, 250, 259, 290, 295, 307, 556, 564, 569, 573, 574, 583]}, "(0, 0, ζ)": {"ζ = 0": [0, 0, 0, 53, 78, 78, 96, 117, 117, 126, 126, 158, 218, 220, 220, 250, 250, 256, 301, 301, 303, 564, 564, 567, 567, 576, 577], "ζ = 3/4*": [33, 33, 37, 61, 72, 72, 93, 116, 116, 122, 122, 150, 220, 223, 223, 248, 248, 258, 298, 298, 303, 561, 561, 569, 570, 570, 584], "ζ = 3/2": [43, 43, 61, 68, 68, 68, 85, 110, 110, 123, 123, 138, 231, 231, 237, 243, 243, 245, 295, 295, 306, 562, 562, 568, 568, 571, 583]}}, "density_of_states": {"bin_width_cm-1": 40, "percent_of_modes": [5, 15, 14, 11, 0, 11, 11, 11, 0, 0, 0, 0, 0, 4, 18, 0]}, "mean_frequency_cm-1": 251, "mean_frequency_by_element_cm-1": {"Ag": 82, "Pt": 190, "F": 318}, "debye_temperature_of_the_mean_frequency_K": 481, "widest_gap_cm-1": 233, "branch_groups": [{"branches": 12, "range_cm-1": [0, 160], "kinetic_energy_percent": {"Ag": 49, "F": 34, "Pt": 18}}, {"branches": 6, "range_cm-1": [201, 262], "kinetic_energy_percent": {"F": 95}}, {"branches": 3, "range_cm-1": [290, 314], "kinetic_energy_percent": {"F": 93}}, {"branches": 6, "range_cm-1": [547, 604], "kinetic_energy_percent": {"F": 91}}], "zero_point_energy_meV_per_atom": 46.7, "vibrational_free_energy_meV_per_atom": {"50 K": 46, "100 K": 41, "200 K": 23, "298 K": -4, "600 K": -127, "1000 K": -347}, "vibrational_entropy_J_per_K_mol_atoms": {"50 K": 4.9, "100 K": 11.7, "200 K": 22.6, "298 K": 30.5, "600 K": 46.5, "1000 K": 58.8}, "isochoric_heat_capacity_J_per_K_mol_atoms": {"50 K": 7.1, "100 K": 12.7, "200 K": 18.6, "298 K": 21.3, "600 K": 23.8, "1000 K": 24.5}, "isochoric_specific_heat_at_298_K_J_per_g_K": 0.365, "mean_on_site_force_constant_N_per_m": {"Ag": 53, "Pt": 848, "F": 148}, "rms_displacement_along_one_axis_at_298_K_Å": null, "rms_displacement_along_one_axis_at_0_K_Å": {"Ag": 0.05, "Pt": 0.034, "F": 0.067}, "rms_displacement_by_axis_at_298_K_Å": null}, "ground_state": {"method": "r²SCAN+rVV10", "program": "dft", "energy_above_hull_meV_per_atom": 0, "magnetic_order": "none"}, "notes_on_the_results": {"notes": ["The zone's boundary is listed only where a wave doubles the cell. The softest mode there has 45% of its kinetic energy on Ag, 36% on Pt and 19% on F.", "In the interpolation, a few waves near zero frequency give 12% of the atoms' mass-weighted mean square displacement when warm. So the displacements at 298 K are unsettled and may be far off, and those at 0 K and the sums at 50 to 200 K are less sure than the rest.", "The displacements at 0 K are rough, since they rest on long waves that slide layers, chains or molecules past one another.", "The dispersion's lines are in the reciprocal axes of the conventional cell, and run from Γ up to the wave that doubles the primitive cell. A point with * is interpolated, which is least sure for the lowest branches, and can make a real mode imaginary. At ζ = 0 the longitudinal modes have their shift for that direction. Here the interpolation may well make the lowest modes too soft.", "The remaining notes are on the crystal's structure and ground state.", "The crystal's relaxation moved far from the starting structure."]}, "run_times": {"this_property": ["r²SCAN+rVV10 single point (9 atoms, 6×6×6 k-mesh): 9 s on 4 vCPUs (AMD EPYC).", "r²SCAN+rVV10 single point, 45 runs: from 8 s (9 atoms, 6×6×6 k-mesh) to 21 s (18 atoms, 108 k-points) on 16 vCPUs, summing to 10 min.", "r²SCAN DFPT permittivity and Born charges with their ground state (9 atoms, 162 k-points, further k-points of its own for the field's response): 11 s on 16 vCPUs (AMD EPYC).", "phonopy, phonon spectrum and thermal properties from given force constants (9 atoms): 2 s on 4 vCPUs (AMD EPYC).", "phonopy, phonon density of states from given force constants (9 atoms): 2 s on 4 vCPUs (AMD EPYC).", "phonopy, phonon dispersion from given force constants (9 atoms): 2 s on 4 vCPUs (AMD EPYC).", "Together these used 2.7 vCPU-hours."]}}